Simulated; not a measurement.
{"formula": "CdS2O3·2H2O", "space_group": "P2_1/c", "property": "orbital make-up of the electronic states", "method": {"name": "r²SCAN+rVV10, with Löwdin's projections of the states", "program": "our DFT code", "known_error": "In our tests on 61 crystals, our DFT code and VASP agreed within 0.05 eV on a centre and 1 point on a share nine times in ten, but another choice of orbitals often changes a share by 10 to 60% of itself, and typically moves a centre by 0.1 eV, or by 0.3 for an early metal's d and 0.7 for a metal's p."}, "notes": ["Our DFT code projects the states on free atoms' orbitals, made orthogonal by Löwdin's method, and our own script averages over energy, so counts and shares are approximate.", "A shell's centre is the mean energy of the middle 80% of its filled states, over all its element's atoms, and its marks are the means around their 10% and 90% points. Its count includes its share of the bonds, so a formally empty shell has one too.", "What a shell has below the lowest energy that is counted, as in the 2s bands of N, O and F, is left out, so its count can be short.", "In our tests against measurement (in arXiv:1505.05245 and arXiv:2007.11150), r²SCAN put the d states of Zn and Cd 1.6 to 3.2 eV too high.", "Energies are from the valence-band top, and states are counted down to −12 eV, or −17 for Cd 4d. A shell may have gaps between its marks, so its centre is a mean and needn't be a level. Weight in a distant band can pull a mark far out, and the centre too.", "The shares of the highest filled and the lowest empty state are means over any states that are degenerate with them. Those within 0.3 eV can differ, since a flatter band nearby can outweigh that state.", "The remaining notes are on the crystal's structure and ground state.", "The gap in r²SCAN+rVV10 is typically 20 to 30% too narrow, by our tests."], "caution": "Some of these results are doubtful; see the notes after them.", "structure": {"cell": {"a": 5.598, "b": 7.082, "c": 14.014, "beta": 101.51}, "sites": [["Cd", "4e", 0.1286, 0.172, 0.181], ["H", "4e", 0.2472, 0.1649, 0.9818], ["H", "4e", 0.2221, 0.627, 0.4943], ["H", "4e", 0.326, 0.139, 0.5335], ["H", "4e", 0.3826, 0.6398, 0.4164], ["S", "4e", -0.008, 0.5298, 0.1669], ["S", "4e", 0.3039, 0.6818, 0.1601], ["O", "4e", 0.2146, 0.6312, 0.6214], ["O", "4e", 0.2274, 0.5894, 0.4274], ["O", "4e", 0.2979, 0.2274, 0.0444], ["O", "4e", 0.4256, 0.5844, 0.092], ["O", "4e", 0.4516, 0.6998, 0.2589]], "relaxed_in": "r²SCAN+rVV10", "starting_structure": "a measured one from the Crystallography Open Database"}, "values": {"filled_shells": {"Cd 4d": {"electrons_per_atom": 10.0, "centre_eV": -6.66, "lower_mark_eV": -7.4, "upper_mark_eV": -5.2}, "H 1s": {"electrons_per_atom": 0.4, "centre_eV": -7.45, "lower_mark_eV": -8.6, "upper_mark_eV": -4.4}, "S 3p": {"electrons_per_atom": 3.0, "centre_eV": -2.61, "lower_mark_eV": -6.9, "upper_mark_eV": -0.1}, "O 2p": {"electrons_per_atom": 4.9, "centre_eV": -3.83, "lower_mark_eV": -7.8, "upper_mark_eV": -1.3}}, "shares_within_0.3_eV_of_the_valence_band_top_percent": {"S 3p": 72, "O 2p": 22, "Cd 4d": 3, "the rest": 2}, "shares_within_0.3_eV_of_the_conduction_band_bottom_percent": {"S 3p": 10, "H 1s": 10, "O 2p": 4, "the rest": 76}, "shares_of_the_highest_filled_state_percent": {"S 3p": 72, "O 2p": 24, "Cd 4d": 3, "the rest": 1}, "shares_of_the_lowest_empty_state_percent": {"H 1s": 11, "S 3p": 9, "O 2p": 3, "the rest": 77}}, "ground_state": {"method": "r²SCAN+rVV10", "program": "our DFT code", "energy_above_hull_meV_per_atom": 39, "magnetic_order": "none"}, "notes_on_the_results": {"notes": ["The rest of the states lies in shells that aren't named, such as most elements' outer s, or in no orbital, as between the atoms. At the conduction-band bottom it is so large that the named shells are a poor description. Most metals' empty p shells aren't projected on, so their neighbours' counts and shares take in part of that weight."]}, "run_times": {"this_property": ["Our DFT code, r²SCAN+rVV10 single point with density of states (48 atoms, 60 k-points, 320-point k-mesh for the density of states): 87 s on 16 vCPUs (AMD EPYC)."]}}